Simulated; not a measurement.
{"formula": "La8Ru3Ir", "space_group": "Cm", "property": "plasma frequency and Fermi velocity", "method": {"name": "r²SCAN", "program": "The DFT code and BoltzTraP2 26.3.1", "known_error": "In our tests on 28 metals, its plasma frequencies missed the measured ones by 13% in the median and were mostly too high, most of all in the magnets Fe and FeSn, at 1.7 and 2.6 times the measured."}, "notes": ["BoltzTraP2 interpolated the bands from 1102 irreducible k-points. The sums over the Fermi surface are at 300 K, without spin–orbit coupling. The plasma frequency is Drude's, unscreened. All electrons are taken to have one mean free path λ, which isn't calculated. Correlations that make electrons heavier are left out."], "values": {"plasma_frequency_eV": 1.61, "rms_fermi_velocity_1e5_m_per_s": 2.21, "resistivity_times_mean_free_path_1e-16_ohm_m2": 45.4, "lowest_plasma_frequency_eV": 1.35, "highest_plasma_frequency_eV": 1.83, "resistivity_times_mean_free_path_along_best_axis_1e-16_ohm_m2": 38.4, "resistivity_times_mean_free_path_along_worst_axis_1e-16_ohm_m2": 57.4}, "structure": {"cell": {"a": 17.304, "b": 5.651, "c": 9.196, "beta": 108.26}, "sites": [["La", "2a", 0, 0, 0], ["La", "2a", 0.0977, 0, 0.6662], ["La", "2a", 0.2064, 0, 0.355], ["La", "2a", 0.3081, 0, 0.005], ["La", "2a", 0.428, 0, 0.676], ["La", "2a", 0.5345, 0, 0.3202], ["La", "2a", 0.774, 0, 0.6951], ["La", "2a", 0.8828, 0, 0.3424], ["Ru", "2a", 0.0549, 0, 0.3038], ["Ru", "2a", 0.2571, 0, 0.7226], ["Ru", "2a", 0.953, 0, 0.7141], ["Ir", "2a", 0.3642, 0, 0.323]], "relaxed_in": "r²SCAN", "starting_structure": "a calculated one from the Alexandria database"}, "ground_state": {"method": "r²SCAN", "program": "dft", "energy_above_hull_meV_per_atom": 87, "magnetic_order": "none"}, "notes_on_the_results": {"notes": ["The plasma frequency is 1.83 eV along b, 1.60 at 3° from [10−1] and 1.35 at 20° from the normal to the ab plane, with a root mean square of 1.61. On their own k-mesh, these sums have 0.72 states per eV and atom at the Fermi level.", "The resistivity times λ is 38.4 × 10⁻¹⁶ Ω m² along b, 44.3 at 15° from a and 57.4 at 15° from the normal to the ab plane, with a harmonic mean of 45.4."]}, "run_times": {"this_property": ["r²SCAN single point with band energies, 7 runs (12 atoms, 120 k-points): from 24 s (bands at 58 k-points) to 4.1 min (bands at 1,102 k-points) on 16 vCPUs, summing to 12 min.", "BoltzTraP2, band interpolation and Boltzmann transport, 4 runs (12 atoms, 7 bands): from 2 s (58 irreducible k-points) to 6 s (1,102 irreducible k-points) on 4 vCPUs (Intel Xeon), summing to 13 s.", "Together these used 3.1 vCPU-hours."]}}